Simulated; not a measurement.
{"reaction": "Y(allyl)3 → Y(allyl)2 + allyl", "what": "Loss of allyl from tris(allyl)yttrium as a radical, in the gas", "ligands": {"allyl": "allyl"}, "about": "Each species is calculated as one uncharged molecule in vacuum, in its lowest form found, whatever its form in a real solid, liquid or vapour. Molecules are chosen to fill series, and some have never been made.", "series": ["Loss of allyl from M(allyl)3 as a radical, in the gas", "Loss of X from YX3 as a radical, in the gas"], "method": {"program": "The DFT code, in Gaussian basis sets, with all electrons and scalar relativity (X2C).", "structures": "Shapes, conformers and spins were searched with the learned potential OrbMol-v2. The lowest few of each spin were then relaxed in PBE0-D3(BJ), which also gave the harmonic vibrations. That used x2c-TZVPPall on C and H, and the energies' basis on other atoms.", "energies": "Single points on those structures, each with a search for lower electronic states, in x2c-TZVPPall (quadruple zeta from K on) with added diffuse functions, and with no counterpoise correction. Open shells are unrestricted, and so is a singlet where that lowers it. Each species has the spin that is lowest in ωB97M-V, which is the main method. ωB97M(2) is a double hybrid. Its second-order term can fail badly for a partly filled d shell, above all in the first row.", "CCSD(T)": "On restricted Hartree–Fock orbitals, in x2c-TZVPPall, plus MP2's change on going to x2c-QZVPPall with added diffuse functions. Hf to Hg instead have cc-pwCVTZ-PP and cc-pwCVQZ-PP, with core potentials. The valence is correlated, with any shells just under it, and the rest is frozen. It isn't extrapolated to a complete basis. Where CCSD(T)'s reference wasn't Hartree–Fock's lowest determinant, both runs of MP2 kept that reference, by maximum overlap. ", "thermal_terms": "An ideal gas at 1 bar, of rigid rotors with PBE0-D3(BJ)'s unscaled harmonic vibrations. The entropy of modes under about 100 cm⁻¹ is damped by Grimme's formula. Only one conformer counts, so entropies and free energies of floppy molecules are rough. All the methods share these terms, and the spin–orbit shift.", "charges_and_bond_orders": "Intrinsic charges and spin populations come from the DFT code's own form of intrinsic atomic orbitals, and bond orders are Wiberg–Mayer indices in similar orbitals.", "spin_orbit_coupling": "Its shift is that of self-consistent two-component PBE0, in a triple-zeta basis with spin–orbit core potentials on heavy atoms. A light degenerate radical has its first-order lowering instead, and a free F, Cl or Br atom has its hydride's shift plus that lowering (an atom's from the DFT code's built-in PBE atom)."}, "check_against_measurements": "This reaction counts as unchecked, as the check had too few cases like it. On 30 measured transition metals' bond enthalpies (nearly all to F, Cl or methyl, and none of them to Zr or Hf), ωB97M-V is off by a mean of 18 kJ/mol (4.8%), and passes the marks that were set beforehand.", "check_of_the_search": "Of 139 random reactions that were searched again, with 2.5 times the effort and other random starts, 0 of 263 species and 2 of 32 saddles came out over 4 kJ/mol lower. The largest fall in a barrier was 41 kJ/mol (13%). The reaction enthalpies moved by a mean of 0.1 kJ/mol (0.04%). That leaves out 1 whose repeat hadn't ended.", "doubts": ["Some of these results are doubtful; see the notes after them."], "products_less_reactants": {"enthalpy_at_298_K_kJ_per_mol": {"ωB97M-V": 315.0, "PBE0-D3(BJ)": 294.6, "r²SCAN-D4": 291.6, "ωB97M(2)": 309.6, "CCSD(T)": 309.4}, "agreement": "The 5 values agree on its sign. They span 23 kJ/mol, or 7% of ωB97M-V's.", "its_parts_kJ_per_mol": {"ωB97M-V electronic energy": 323.0, "spin–orbit shift": 0.0, "PBE0-D3(BJ) zero-point energy": -9.2, "heating to 298 K": 1.1}, "PBE0-D3(BJ)_entropy_at_298_K_J_per_mol_K": 192, "ωB97M-V_Gibbs_energy_at_1_bar_kJ_per_mol": {"298 K": 258, "500 K": 217, "700 K": 178}, "D3(BJ)_dispersion's_part_of_PBE0's_value_kJ_per_mol": 17.6}, "the_broken_bond_in_PBE0-D3(BJ)": {"ligand": "allyl", "binds": "by 3 of its 3 possible donor atoms", "distances_Å": {"Y–C": [2.495, 2.591, 2.597]}, "sum_of_those_bonds'_orders": 0.94, "ligand's_intrinsic_charge_e": -0.42, "ligand's_Bader_charge_e": -0.65, "electronic_energy_to_part_the_unrelaxed_fragments_kJ_per_mol": 335, "their_relaxation_afterwards_kJ_per_mol": {"the rest": -10, "the ligand": -23}}, "ceilings_on_the_rate": {"method": "A rough ceiling, as no path was searched: the equilibrium constant, times the rate at which the two products would rejoin if every collision of hard spheres 5 Å across did so, and at most kT/h. A barrier to rejoining, a change of spin or the need to line up makes the real rate lower, perhaps by powers of ten. It's the forward rate alone, in the high-pressure limit, so a small molecule at a reactor's pressure can be far slower, and a surface far faster. The rates aren't checked against measurements, and an error of 10 kJ/mol changes one 8-fold at 300 °C. The methods share their entropies, whose error can be tenfold too, and isn't in the spread.", "200 °C": {"log10_of_the_rate_per_s": {"ωB97M-V": -14.8, "PBE0-D3(BJ)": -12.5, "r²SCAN-D4": -12.2, "ωB97M(2)": -14.2, "CCSD(T)": -14.2}, "spread_across_methods_in_powers_of_ten": 2.6, "in_ωB97M-V": {"set_by": "the products' parting", "ΔH_kJ_per_mol": 313, "log10_of_the_prefactor_of_exp(−ΔH/RT)_per_s": 19.8}}, "300 °C": {"log10_of_the_rate_per_s": {"ωB97M-V": -8.7, "PBE0-D3(BJ)": -6.8, "r²SCAN-D4": -6.6, "ωB97M(2)": -8.2, "CCSD(T)": -8.2}, "spread_across_methods_in_powers_of_ten": 2.1, "in_ωB97M-V": {"set_by": "the products' parting", "ΔH_kJ_per_mol": 312, "log10_of_the_prefactor_of_exp(−ΔH/RT)_per_s": 19.7}}, "400 °C": {"log10_of_the_rate_per_s": {"ωB97M-V": -4.5, "PBE0-D3(BJ)": -2.9, "r²SCAN-D4": -2.6, "ωB97M(2)": -4.0, "CCSD(T)": -4.0}, "spread_across_methods_in_powers_of_ten": 1.8, "in_ωB97M-V": {"set_by": "the products' parting", "ΔH_kJ_per_mol": 310, "log10_of_the_prefactor_of_exp(−ΔH/RT)_per_s": 19.6}}}, "species": [{"species": "Y(allyl)3", "name": "tris(allyl)yttrium", "formula": "C9H15Y", "spin": "singlet", "starts_relaxed": {"by the learned potential": 32, "by DFT, until clearly higher": 3}, "in_PBE0-D3(BJ)": {"bonds_to_the_centre": [{"ligand": "allyl", "count": 3, "binds": "by 3 of its 3 possible donor atoms", "distances_Å": {"Y–C": [2.495, 2.591, 2.597]}, "sum_of_those_bonds'_orders": 0.94, "ligand's_intrinsic_charge_e": -0.42}], "angles_degrees": {"allyl–Y–allyl": [117]}, "centre's_charge_e": {"intrinsic": 1.27, "Bader": 1.93}, "dipole_moment_D": 0.48, "highest_filled_level_eV": -5.71, "orbital_gap_eV": 4.53, "zero_point_energy_kJ_per_mol": 541.1, "entropy_at_298_K_J_per_mol_K": 472, "strongest_harmonic_infrared_bands_[cm⁻¹,km/mol]": [[727, 163], [749, 56], [822, 386], [1249, 62], [1591, 310]], "atoms_Å": "Y 0.000 0.000 0.000; C 1.112 -1.531 -1.627; C 0.054 -2.318 -1.156; C -1.276 -1.949 -1.150; H 2.125 -1.909 -1.587; H 0.914 -0.825 -2.439; H 0.322 -3.180 -0.546; H -2.026 -2.570 -0.683; H -1.640 -1.215 -1.868; C -0.690 2.102 -1.156; C -1.920 1.568 -0.750; C -2.242 1.192 0.537; H -0.118 2.694 -0.435; H -0.531 2.364 -2.193; H -2.581 1.214 -1.541; H -3.177 0.698 0.757; H -1.736 1.657 1.383; C -0.065 -1.244 2.276; C 0.499 -0.013 2.542; C 1.580 0.550 1.852; H -0.957 -1.572 2.789; H 0.531 -2.025 1.805; H -0.079 0.660 3.173; H 2.328 -0.122 1.421; H 1.949 1.527 2.132"}}, {"species": "Y(allyl)2", "name": "bis(allyl)yttrium", "formula": "C6H10Y", "spin": "doublet", "⟨S²⟩_in_ωB97M-V": 0.752, "starts_relaxed": {"by the learned potential": 32, "by DFT, until clearly higher": 4}, "in_PBE0-D3(BJ)": {"bonds_to_the_centre": [{"ligand": "allyl", "count": 2, "binds": "by 3 of its 3 possible donor atoms", "distances_Å": {"Y–C": [2.47, 2.537, 2.59]}, "sum_of_those_bonds'_orders": 1.1, "ligand's_intrinsic_charge_e": -0.46}], "angles_degrees": {"allyl–Y–allyl": [147]}, "centre's_charge_e": {"intrinsic": 0.92, "Bader": 1.49}, "centre's_intrinsic_spin_population": 0.87, "dipole_moment_D": 0.66, "highest_filled_level_eV": -3.73, "orbital_gap_eV": 2.14, "zero_point_energy_kJ_per_mol": 358.1, "entropy_at_298_K_J_per_mol_K": 406, "strongest_harmonic_infrared_bands_[cm⁻¹,km/mol]": [[799, 65], [1011, 69], [1034, 43], [1271, 49], [1573, 124]], "atoms_Å": "Y 0.000 0.000 0.000; C -2.512 -0.150 0.614; C -2.009 1.014 1.171; C -1.327 2.028 0.476; H -2.814 -0.171 -0.432; H -2.943 -0.919 1.239; H -1.906 1.023 2.257; H -1.600 2.227 -0.562; H -0.966 2.893 1.018; C 2.489 0.224 -0.683; C 1.817 -0.391 -1.726; C 0.674 0.108 -2.374; H 2.467 1.309 -0.582; H 3.307 -0.274 -0.182; H 2.034 -1.449 -1.881; H 0.556 1.188 -2.472; H 0.224 -0.466 -3.174"}}, {"species": "allyl", "name": "allyl radical", "formula": "C3H5", "smiles": "[CH2]C=C", "spin": "doublet", "⟨S²⟩_in_ωB97M-V": 0.783}], "notes_on_the_results": {"doubts": ["The DFT code warned of allyl in CCSD(T) (reference not lowest), so that method's value is less sure."]}, "run_times": ["search over shapes, conformers and spins, with the learned potential OrbMol-v2, 3 runs (8 to 25 atoms): 24 to 314 s each on 4 vCPUs (AMD EPYC).", "PBE0-D3(BJ) relaxations and vibrations, in the DFT code (25 atoms): 308 s on 16 vCPUs (AMD EPYC).", "single points in four functionals, with PBE0's charges and bond orders, in the DFT code (25 atoms): 159 s on 16 vCPUs (AMD EPYC).", "PBE0-D3(BJ) relaxations and vibrations, in the DFT code (17 atoms): 723 s on 8 vCPUs (AMD EPYC).", "single points in four functionals, with PBE0's charges and bond orders, in the DFT code (17 atoms): 323 s on 8 vCPUs (AMD EPYC).", "PBE0-D3(BJ) relaxations and vibrations, in the DFT code (8 atoms): 36 s on 4 vCPUs (AMD EPYC).", "single points in four functionals, with PBE0's charges and bond orders, in the DFT code (8 atoms): 14 s on 4 vCPUs (AMD EPYC).", "PBE0 single points without and with spin–orbit coupling, in the DFT code (25 atoms): 29 s on 8 vCPUs (AMD EPYC).", "CCSD(T) in a triple-zeta basis, and MP2 in a quadruple-zeta one, in the DFT code (25 atoms): 27 s on one H200.", "PBE0 single points without and with spin–orbit coupling, in the DFT code, 2 runs (8 to 17 atoms): 6 to 219 s each on 4 vCPUs (AMD EPYC).", "CCSD(T) in a triple-zeta basis, and MP2 in a quadruple-zeta one, in the DFT code, in which at least one calculation stopped for want of memory (17 atoms): 260 s on 16 vCPUs (AMD EPYC).", "CCSD(T) in a triple-zeta basis, and MP2 in a quadruple-zeta one, in the DFT code (17 atoms): 1,130 s on 32 vCPUs (AMD EPYC).", "CCSD(T) in a triple-zeta basis, and MP2 in a quadruple-zeta one, in the DFT code, 2 runs (8 atoms): 27 to 34 s each on 8 vCPUs (AMD EPYC).", "PBE0-D3(BJ) single points of the two unrelaxed fragments, in the DFT code (17 atoms): 19 s on 8 vCPUs (AMD EPYC)."]}